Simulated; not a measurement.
{"formula": "Sn4As3", "space_group": "R-3m", "property": "relaxed structure and ground state", "method": {"name": "PBE", "program": "dft", "in_general": "The crystal is relaxed with density functional theory in a plane-wave PAW code, using PBE, a GGA functional, with spin. DFT starts from a learned potential's guess (PET-MAD or PET-OMat) where that lies near the starting structure, and from the starting structure too where the guess goes far. A few collinear magnetic orders are tried wherever a moment survives, and the relaxation keeps the starting symmetry unless such an order lowers it. All this is at 0 K, for perfectly ordered crystals, without zero-point energy, spin–orbit coupling, a Hubbard U or long-range dispersion forces."}, "structure": {"cell": {"a": 4.15, "c": 36.819}, "sites": [["Sn", "6c", 0, 0, 0.1349], ["Sn", "6c", 0, 0, 0.2893], ["As", "3a", 0, 0, 0], ["As", "6c", 0, 0, 0.4296]], "relaxed_in": "PBE", "starting_structure": "a calculated one from the Materials Project", "before_relaxation": {"space_group": "R-3m", "cell": {"a": 4.113, "c": 36.492}, "sites": [["Sn", "6c", 0, 0, 0.1352], ["Sn", "6c", 0, 0, 0.2891], ["As", "3a", 0, 0, 0], ["As", "6c", 0, 0, 0.43]]}}, "values": {"volume_Å3_per_atom": 26.15, "density_g_per_cm3": 6.35, "formation_energy_eV_per_atom": -0.076, "band_gap_eV": 0.0, "magnetic_order": "none"}, "measured": ["Measured at an unlisted temperature: a = 4.083 Å and c = 36.002 Å (Philosophical Magazine, Serie 7 20, 913, 1935; COD 1010003). Cells that old were often given in kX units, and so may be 0.2% too short. The relaxed volume is 5.7% larger. Only the cell is compared, since that entry's coordinates are uncertain."], "notes_on_the_results": {"notes": ["Relaxed Sn₄As₃: space group R-3m, 7 atoms in the primitive cell, 26.15 Å³ per atom, 6.35 g/cm³", "Neighbours: Sn1 has 3 As at 2.79 Å and 3 Sn at 3.35 Å. Sn2 has 6 As (3 at 2.89 and 3 at 3.07 Å) [SnAs₆ octahedron, angles 85 to 92°]. As1 has 6 Sn at 2.89 Å. As2 has 6 Sn (3 at 2.79 and 3 at 3.07 Å).", "The strongest bonds, judged by their lengths, form layers, and the shortest contact between those is Sn–Sn at 3.35 Å.", "Formation energy: −0.076 eV per atom, from grey Sn (space group Fd-3m) and grey As (space group R-3m).", "Magnetism: no moments survive from a start with parallel spins.", "Band gap (PBE): none, so it is a metal. The density of states at the Fermi level, averaged over about 0.1 eV, is 0.31 per eV per atom."]}, "run_times": {"this_calculation": ["The learned potential PET-MAD, first guess at the structure, which DFT may not use (7 atoms): 8 s on 4 vCPUs (AMD EPYC).", "PBE single point, 3 runs (7 atoms): from 4 s (196 k-points, light settings) to 20 s (64 k-points, spin-polarised) on 4 vCPUs (Intel Xeon), summing to 30 s.", "PBE relaxation (7 atoms, 256 k-points, 6 steps): 44 s on 4 vCPUs (Intel Xeon).", "PBE relaxation (7 atoms, 675 k-points, 5 steps): 6 s on 16 vCPUs (AMD EPYC).", "PBE single point with band energies (7 atoms, 338 k-points, bands at 144 k-points): 13 s on 4 vCPUs (Intel Xeon).", "Together these used 7.9 vCPU-minutes."]}}